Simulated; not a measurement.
{"formula": "EuPdH3", "space_group": "Pm-3m", "property": "magnetic ordering temperature, exchange couplings and magnons", "method": {"name": "r²SCAN+U (U = 5.4 eV on Eu) linear response, with a classical Monte Carlo", "program": "The DFT code and UppASD 6.0.2"}, "notes": ["The spins are turned slightly, with all the electrons free to relax, and the energy is mapped on E = −Σ J e·e over pairs of unit vectors, so a positive J favours parallel spins.", "The Curie–Weiss temperature is much rougher than an ordering temperature, and can have the wrong sign where couplings compete.", "A coupling's neighbours are the number of such pairs that an atom of its first site has, on average.", "The remaining notes are on the crystal's structure and ground state.", "r²SCAN puts Eu's filled 4f levels too high, which narrows the gap of a compound of divalent Eu or closes it, and its volume can be 5% too small.", "r²SCAN can choose the wrong magnetic order in a metal."], "caution": "Some of these results are doubtful; see the notes after them.", "values": {"curie_temperature_K": 37, "mean_field_temperature_K": 44, "curie_weiss_temperature_K": 44, "model_keeps_the_order": true, "magnon_bandwidth_meV": 5.7, "mean_spins_with_what_they_induce_μB": {"Eu": 7.09}, "chief_couplings": [{"pair": "Eu–Eu", "distance_Å": 3.79, "neighbours": 6, "J_meV": 1.25}, {"pair": "Eu–Eu", "distance_Å": 5.36, "neighbours": 12, "J_meV": 0.05}, {"pair": "Eu–Eu", "distance_Å": 6.56, "neighbours": 8, "J_meV": 0.25}, {"pair": "Eu–Eu", "distance_Å": 8.47, "neighbours": 24, "J_meV": 0.02}, {"pair": "Eu–Eu", "distance_Å": 9.28, "neighbours": 24, "J_meV": 0.02}]}, "structure": {"cell": {"a": 3.789}, "sites": [["Eu", "1a", 0, 0, 0], ["Pd", "1b", 0.5, 0.5, 0.5], ["H", "3c", 0, 0.5, 0.5]], "relaxed_in": "r²SCAN", "starting_structure": "a measured one, of the deuterated compound, from the Crystallography Open Database"}, "ground_state": {"method": "r²SCAN", "program": "dft", "energy_above_hull_meV_per_atom": 0, "magnetic_order": "ferromagnetic"}, "notes_on_the_results": {"notes": ["Europium's couplings are weak, so they can be sensitive to the PAW data, to the U, and to the orbitals on which that acts, which here are orthogonalised pseudo-atomic ones.", "In this calculation it is a metal.", "All of one atom's couplings add up to: Eu +11.4 meV. The model fades them out between 12 and 24 Å, and each sum is of the faded ones, though the chief couplings are given whole.", "In the model this order is stable against every small turn, so no spiral, canting or other order lies lower.", "The magnons are from linear spin-wave theory without anisotropy, and the stiffness D of ħω = Dq² is 17 meV Å². That is an exchange stiffness A of 0.89 pJ/m. But the long waves depend too much on distant couplings for that to be given as a value. The higher magnons would be broadened by the electrons' spin flips.", "The response is on a k-mesh of 1,458 points, with a smearing of 0.1 eV.", "A metal's distant couplings converge slowly. In our test on 142 metals of up to 16 atoms, by the force theorem, a k-mesh 1.5 times as fine, with the couplings faded out by 36 Å, changed the mean-field temperature by a median 1%. It changed those stiffnesses and magnon speeds that we would give as values by a median 3%, and one in ten by over 14%, and it reversed the order's stability against small turns in 9 of the metals."]}, "run_times": {"this_property": ["r²SCAN+U single point (5 atoms, 256 k-points, spin-polarised, light settings): 5 s on 4 vCPUs (AMD EPYC).", "r²SCAN+U single point with exchange couplings (5 atoms, 1,458 k-points, spin-polarised): 2.3 min on 4 vCPUs (Intel Xeon).", "UppASD, classical Heisenberg Monte Carlo temperature scan with the model's ground state and spin waves (1 spin and 522 couplings per cell, supercells of some thousands of spins): 7.1 min on 2 vCPUs (AMD EPYC).", "Together these used 24 vCPU-minutes."]}}